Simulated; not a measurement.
{"material": "amorphous SiO₂/largely crystalline HfO₂ with an oxide layer of 50% Mo and 50% Pm", "family": "dipole layers between amorphous silica and largely crystalline hafnia", "design": {"dopant": "Mo", "codopant": "Pm", "share": 50}, "added_cations_1e14_per_cm2": {"Mo": 3.63, "Pm": 3.63}, "method": "Learned potentials made this structure. NEP89 quenched the two films, and PET-MAD relaxed them, and then, with every mass set to 25 u, melted the middle of the stack at 5000 K, held it at 3200 K for 4.5 ps, cooled it to 1400 K in 9 ps and then to 100 K, and relaxed it. r²SCAN in our DFT code at 500 eV (PAW, Γ point, dipole correction) then relaxed it for up to 12 steps, towards 0.12 eV/Å. Atoms tagged 0 stayed where the potentials put them, and those tagged 2 moved as one body. The undoped stacks' and crystalline oxides' values were calculated beforehand in our DFT code, with the same PAW files. A threshold shift is the vacuum step of a blank, which is the same stack with a layer of HfO₂, less this stack's. The learned potential is poor for open 4f shells, so it melted La in place of Pm, and only the DFT relaxation tells the two apart. There Pm is trivalent, with its 4f electrons held in the core, so their levels are left out of the gap.", "check_against_measurements": "This method missed its check: for six elements, differences between mean shifts were 0.32 V off, where 0.25 was allowed and predicting no change gives 0.44. That supports a large change's direction, and not its size. The other quantities are unchecked. No measured shift was compared for Mo. No measured shift was compared for Pm.", "limits": "There is no silicon channel, gate metal or fixed charge, and the layer was put at the interface by hand. The potentials have no explicit long-range electrostatics. PET-MAD's energies favour large dipoles more than r²SCAN's do, so it probably exaggerates differences between layers. The slab's free faces can set its gap. The melt's height is fixed by an assumed volume for each oxide, which the added thickness mostly repeats.", "note": "This is one small glass. Its step scatters from glass to glass by 0.6 to 1.2 V, depending on the layer, so only the mean of many is a prediction. A state's shares are as our DFT code divides it among the atoms, and another division would give other shares.", "caution": "Some of these results are doubtful; see the notes after them.", "zero_of_the_shifts": "The blank only adds HfO₂ to HfO₂, which should shift nothing, yet its vacuum step lies 0.26 ± 0.05 V from that of the stack with no layer, for an unknown cause. So the zero of these shifts is unsure by about that much, and those from the blank were mostly more negative than the measured ones.", "threshold_shift_of_all_cells_V": {"mean": -0.366, "standard_error": 0.074, "cells": 124, "mean_from_the_stack_with_no_layer": -0.095}, "r2SCAN": {"vacuum_step_hafnia_less_silica_eV": -0.968, "slab_gap_eV": 2.604, "highest_filled_state_shares": {"Si": 0.0, "O": 0.94, "Hf": 0.06, "Mo": 0.0, "Pm": 0.0}, "lowest_empty_state_shares": {"Si": 0.0, "O": 0.39, "Hf": 0.02, "Mo": 0.58, "Pm": 0.01}, "threshold_shift_V": -0.505, "largest_force_left_eV_per_angstrom": 0.826, "dopants": {"Mo": {"effective_coordination_number": 3.85, "oxygen_bond_angstrom": 1.784, "share_of_its_oxygens_on_Si": 0.06, "share_of_its_oxygens_on_Hf": 0.44}, "Pm": {"effective_coordination_number": 5.12, "oxygen_bond_angstrom": 2.346, "share_of_its_oxygens_on_Si": 0.52, "share_of_its_oxygens_on_Hf": 0.24}}, "Si_O_Si_bridges": 43, "oxygens_on_one_Si": 10, "O_O_bonds": 0}, "structure_from_the_learned_potentials": {"cell_angstrom": [10.5, 10.5, 30.0], "elements": "Si Si O O O O O Si O O Si O O O Si O O O Si O O Si Si O O O O Si O O O O Si O Si O Si O Si O O O O O Si O Si Si Si O O Si Si O O O O O O Si O O O O O Si O Si Si O Si O O O O Hf O Hf Hf Hf O O O O O O Hf Hf Hf O O O Hf Hf Hf O O O O O Hf O O O O Hf Hf O O Hf O Hf O O O Hf Hf O O O Hf Hf O O Hf O Hf Hf O Hf O Hf O O O O O O O O O O O O O O O O O O Mo Mo O O Mo Pm O O O O Pm O Pm Mo Pm O O O O O", "tags": "00011101010000001100100100011011000111101101111110000000010110110001011022212212211211211212211211212222111122221212121212111122212211111111222211111111111111111111111111", "positions_angstrom": [[7.484, 8.54, 6.266], [7.099, 0.85, 6.254], [1.597, 6.34, 5.923], [5.782, 9.424, 12.022], [5.012, 4.756, 12.216], [0.302, 9.252, 11.573], [4.735, 9.194, 8.932], [1.585, 8.197, 11.406], [6.748, 2.186, 5.388], [0.228, 1.419, 11.582], [2.865, 2.581, 6.391], [6.34, 3.605, 7.498], [8.898, 7.745, 6.312], [1.711, 3.65, 5.954], [1.023, 4.974, 6.565], [5.766, 0.5, 7.154], [2.349, 4.742, 12.459], [8.978, 2.253, 13.618], [5.43, 6.338, 6.029], [4.28, 2.982, 5.75], [8.375, 10.088, 11.685], [6.027, 9.98, 8.404], [9.657, 0.68, 8.084], [8.929, 3.12, 10.905], [5.428, 6.012, 7.644], [2.886, 7.628, 7.88], [1.308, 4.886, 8.167], [6.263, 4.708, 13.253], [0.91, 6.862, 10.755], [9.919, 5.189, 6.373], [6.642, 0.173, 9.761], [3.666, 2.524, 12.096], [6.574, 5.019, 8.281], [10.076, 2.051, 8.879], [5.82, 3.424, 5.957], [1.176, 3.354, 10.192], [6.77, 10.497, 11.398], [2.523, 6.867, 15.551], [3.213, 1.854, 13.489], [6.456, 7.503, 5.6], [6.748, 1.434, 12.174], [9.351, 5.406, 10.373], [7.07, 8.876, 7.814], [2.325, 8.046, 12.782], [3.594, 4.124, 11.68], [6.796, 4.65, 9.846], [8.09, 4.508, 10.82], [7.403, 1.894, 13.604], [9.421, 9.388, 10.687], [3.097, 2.569, 7.99], [2.08, 8.963, 5.794], [1.762, 10.338, 6.624], [2.645, 7.499, 6.276], [8.332, 1.097, 7.274], [2.472, 10.2, 8.068], [7.482, 9.965, 5.454], [10.321, 6.966, 8.324], [2.588, 8.791, 10.287], [4.007, 6.961, 5.586], [10.039, 6.769, 9.912], [3.851, 2.675, 14.825], [2.395, 1.121, 5.87], [9.57, 10.071, 9.244], [3.481, 4.273, 10.022], [0.201, 0.15, 6.954], [9.241, 6.435, 7.202], [7.943, 5.784, 7.894], [10.35, 2.408, 10.414], [3.154, 8.936, 8.802], [8.962, 7.88, 10.383], [2.272, 3.758, 9.028], [5.884, 4.93, 5.302], [5.473, 4.178, 22.682], [5.475, 7.679, 22.675], [8.001, 0.685, 22.876], [2.48, 2.348, 19.216], [7.998, 7.683, 22.873], [4.216, 0.678, 24.259], [5.257, 0.658, 20.59], [9.466, 4.181, 24.271], [2.746, 7.675, 22.866], [6.713, 5.767, 21.024], [6.758, 0.597, 19.119], [0.226, 0.691, 22.678], [1.284, 3.857, 18.917], [5.501, 10.436, 16.662], [4.218, 4.176, 24.265], [7.695, 0.478, 16.654], [0.272, 7.864, 20.39], [5.506, 2.43, 24.639], [1.243, 0.793, 18.899], [0.222, 4.179, 22.688], [9.466, 7.682, 24.26], [7.555, 5.937, 19.183], [0.125, 4.085, 20.465], [3.067, 2.424, 24.694], [0.873, 5.947, 20.879], [9.349, 9.468, 20.785], [0.258, 9.433, 24.622], [1.373, 9.442, 21.09], [1.635, 9.429, 23.155], [0.224, 7.677, 22.678], [2.75, 0.682, 22.869], [3.068, 9.426, 24.68], [4.112, 5.998, 20.472], [0.106, 0.537, 20.57], [7.731, 2.537, 19.329], [7.642, 8.844, 17.129], [8.317, 5.937, 24.693], [9.47, 0.683, 24.263], [5.477, 0.689, 22.68], [1.631, 2.429, 23.168], [9.382, 2.172, 20.404], [5.506, 9.43, 24.627], [1.279, 4.301, 15.544], [6.882, 5.931, 23.165], [0.41, 10.126, 17.288], [7.998, 4.182, 22.885], [1.176, 1.699, 16.543], [3.068, 5.932, 24.691], [4.987, 7.829, 20.583], [6.885, 9.433, 23.163], [9.498, 0.363, 15.871], [8.86, 4.403, 19.455], [7.897, 9.215, 19.433], [4.129, 8.443, 18.484], [4.215, 7.676, 24.255], [1.63, 5.926, 23.167], [8.319, 9.432, 24.691], [5.135, 4.341, 20.662], [0.257, 5.933, 24.639], [6.882, 2.433, 23.17], [7.948, 7.656, 14.661], [1.394, 2.377, 21.023], [5.362, 7.97, 15.707], [3.406, 3.191, 17.303], [4.126, 9.567, 20.851], [6.6, 2.473, 21.011], [6.637, 9.454, 21.047], [9.144, 0.123, 18.383], [8.319, 2.431, 24.699], [5.506, 5.93, 24.631], [0.258, 2.428, 24.642], [2.747, 4.178, 22.882], [2.599, 10.012, 16.636], [4.069, 2.598, 20.46], [6.501, 3.234, 13.988], [0.504, 8.914, 15.492], [0.613, 8.632, 18.566], [6.226, 4.142, 18.924], [7.001, 7.474, 16.049], [4.073, 9.925, 17.574], [7.457, 2.417, 17.236], [3.977, 0.762, 18.796], [0.807, 7.082, 15.441], [0.298, 4.259, 13.063], [1.638, 2.218, 13.96], [7.616, 4.914, 12.324], [0.073, 6.284, 13.963], [3.376, 0.292, 13.584], [4.309, 8.746, 13.593], [0.004, 6.433, 16.802], [10.41, 0.365, 13.651], [2.221, 2.922, 15.901], [5.813, 3.882, 16.372], [6.441, 7.691, 19.189], [7.079, 0.81, 14.755], [8.944, 7.307, 19.566], [6.06, 5.578, 14.586], [7.147, 5.905, 17.08]]}, "structure_after_r2SCAN": {"cell_angstrom": [10.5, 10.5, 30.0], "elements": "Si Si O O O O O Si O O Si O O O Si O O O Si O O Si Si O O O O Si O O O O Si O Si O Si O Si O O O O O Si O Si Si Si O O Si Si O O O O O O Si O O O O O Si O Si Si O Si O O O O Hf O Hf Hf Hf O O O O O O Hf Hf Hf O O O Hf Hf Hf O O O O O Hf O O O O Hf Hf O O Hf O Hf O O O Hf Hf O O O Hf Hf O O Hf O Hf Hf O Hf O Hf O O O O O O O O O O O O O O O O O O Mo Mo O O Mo Pm O O O O Pm O Pm Mo Pm O O O O O", "tags": "00011101010000001100100100011011000111101101111110000000010110110001011022212212211211211212211211212222111122221212121212111122212211111111222211111111111111111111111111", "positions_angstrom": [[7.484, 8.54, 6.266], [7.099, 0.85, 6.254], [1.597, 6.34, 5.923], [5.682, 9.653, 11.866], [4.981, 4.948, 12.013], [0.297, 9.32, 11.665], [4.735, 9.194, 8.932], [1.612, 8.302, 11.469], [6.748, 2.186, 5.388], [0.178, 1.361, 11.508], [2.865, 2.581, 6.391], [6.34, 3.605, 7.498], [8.898, 7.745, 6.312], [1.711, 3.65, 5.954], [1.023, 4.974, 6.565], [5.766, 0.5, 7.154], [2.318, 5.055, 12.316], [8.695, 2.292, 13.487], [5.43, 6.338, 6.029], [4.28, 2.982, 5.75], [8.328, 10.205, 11.675], [6.027, 9.98, 8.404], [9.657, 0.68, 8.084], [9.015, 3.218, 10.902], [5.428, 6.012, 7.644], [2.886, 7.628, 7.88], [1.308, 4.886, 8.167], [6.187, 4.827, 13.07], [0.912, 6.959, 10.803], [9.919, 5.189, 6.373], [6.706, 0.246, 9.65], [3.488, 2.775, 12.04], [6.574, 5.019, 8.281], [10.076, 2.051, 8.879], [5.82, 3.424, 5.957], [1.206, 3.353, 10.19], [6.757, 10.644, 11.276], [1.122, 7.092, 15.86], [2.8, 2.233, 13.396], [6.456, 7.503, 5.6], [6.645, 1.652, 11.879], [9.384, 5.494, 10.409], [7.07, 8.876, 7.814], [2.484, 8.231, 12.775], [3.536, 4.353, 11.567], [6.82, 4.644, 9.827], [8.114, 4.56, 10.782], [7.126, 2.01, 13.4], [9.437, 9.483, 10.752], [3.097, 2.569, 7.99], [2.08, 8.963, 5.794], [1.762, 10.338, 6.624], [2.645, 7.499, 6.276], [8.332, 1.097, 7.274], [2.472, 10.2, 8.068], [7.482, 9.965, 5.454], [10.321, 6.966, 8.324], [2.54, 8.859, 10.264], [4.007, 6.961, 5.586], [10.051, 6.878, 9.93], [3.457, 3.087, 14.699], [2.395, 1.121, 5.87], [9.591, 10.092, 9.265], [3.458, 4.405, 9.917], [0.201, 0.15, 6.954], [9.241, 6.435, 7.202], [7.943, 5.784, 7.894], [10.371, 2.416, 10.395], [3.154, 8.936, 8.802], [8.972, 7.973, 10.409], [2.275, 3.771, 8.997], [5.884, 4.93, 5.302], [4.425, 4.335, 22.245], [4.427, 7.836, 22.238], [6.952, 0.842, 22.439], [1.482, 2.491, 18.762], [6.95, 7.84, 22.436], [3.168, 0.836, 23.822], [4.287, 0.857, 20.101], [8.418, 4.338, 23.834], [1.698, 7.832, 22.429], [5.7, 5.907, 20.626], [5.844, 0.735, 18.667], [-0.822, 0.848, 22.241], [0.418, 4.095, 18.529], [4.514, 10.446, 15.889], [3.17, 4.334, 23.828], [7.077, 0.62, 16.311], [-0.708, 7.973, 20.025], [4.458, 2.588, 24.202], [0.345, 0.856, 18.52], [-0.826, 4.336, 22.251], [8.418, 7.839, 23.823], [6.614, 6.108, 18.826], [-0.811, 4.237, 20.04], [2.019, 2.582, 24.257], [-0.063, 6.088, 20.515], [8.346, 9.594, 20.459], [-0.79, 9.59, 24.185], [0.365, 9.595, 20.652], [0.587, 9.586, 22.718], [-0.824, 7.834, 22.24], [1.702, 0.839, 22.432], [2.02, 9.584, 24.243], [3.139, 6.201, 19.993], [-0.925, 0.667, 20.133], [6.794, 2.737, 18.953], [6.91, 9.01, 16.721], [7.269, 6.094, 24.256], [8.422, 0.84, 23.825], [4.429, 0.846, 22.243], [0.583, 2.586, 22.731], [8.422, 2.352, 20.022], [4.458, 9.587, 24.19], [0.541, 4.744, 15.136], [5.834, 6.088, 22.727], [-0.409, 10.126, 17.033], [6.95, 4.339, 22.448], [1.13, 2.357, 16.589], [2.02, 6.089, 24.253], [3.993, 8.043, 20.117], [5.837, 9.59, 22.726], [8.94, 0.8, 15.756], [7.943, 4.58, 19.075], [6.929, 9.356, 19.069], [3.26, 8.765, 17.902], [3.167, 7.833, 23.817], [0.582, 6.083, 22.73], [7.271, 9.589, 24.254], [4.137, 4.53, 20.2], [-0.791, 6.09, 24.202], [5.834, 2.59, 22.733], [7.398, 8.012, 14.144], [0.409, 2.5, 20.556], [4.906, 7.971, 15.19], [2.906, 4.343, 16.903], [3.106, 9.803, 20.274], [5.603, 2.612, 20.586], [5.593, 9.619, 20.62], [8.32, 0.2, 18.153], [7.271, 2.588, 24.261], [4.458, 6.087, 24.194], [-0.79, 2.586, 24.204], [1.699, 4.335, 22.445], [1.56, 10.276, 16.167], [3.089, 2.771, 19.989], [6.223, 3.34, 13.806], [-0.523, 9.166, 15.067], [-0.289, 8.55, 18.148], [5.345, 4.29, 18.534], [6.543, 7.54, 15.548], [3.14, 10.212, 16.98], [6.688, 2.541, 16.881], [3.172, 1.108, 18.149], [-0.407, 7.322, 15.134], [0.226, 4.679, 12.71], [1.242, 2.703, 13.761], [7.606, 4.964, 12.263], [-0.466, 6.64, 13.451], [2.769, 0.657, 13.528], [4.221, 9.451, 13.475], [-1.772, 6.726, 16.111], [10.248, 0.688, 13.615], [1.816, 3.67, 15.668], [5.284, 4.16, 16.047], [5.481, 7.854, 18.794], [6.576, 0.847, 14.396], [7.983, 7.462, 19.236], [6.006, 5.726, 14.37], [6.322, 6.068, 16.818]]}, "notes_on_the_results": {"known_limit": "Where our DFT code holds a lanthanide's 4f shell in the core, it uses pslibrary's PAW files with an added f projector. That projector was set by agreement with VASP, so a repeat in VASP isn't wholly independent. "}, "run_times": ["melt and quench of 2 cells with the learned potential PET-MAD, 64 runs (170 atoms): 2,472 to 7,018 s each on 4 vCPUs (AMD EPYC, Intel Xeon).", "r²SCAN relaxation in our DFT code, 126 runs (170 atoms): 130 to 1,284 s each on 16 vCPUs (AMD EPYC, Intel Xeon).", "HSE06 single point in our DFT code, 4 runs (170 atoms): 498 to 1,972 s each on 16 vCPUs (AMD EPYC, Intel Xeon)."]}